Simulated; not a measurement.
{"formula": "Mn2Al5", "space_group": "P6_3/mmc", "property": "altermagnetism and spin splitting", "method": {"name": "r²SCAN", "program": "dft", "known_error": "Its classing of a given order agreed with a second analysis for all 137 antiferromagnets in our tests, so it is as sure as the calculated order and structure."}, "notes": ["The remaining notes are on the crystal's structure and ground state.", "r²SCAN can give a metal moments that are too large, or that the real one lacks, and can choose the wrong order."], "caution": "The crystal's structure or ground state is in some doubt; see the notes after the results.", "values": {"is_altermagnet": false, "largest_spin_moment_within_a_sphere_μB": 2.51, "best_other_order_less_best_altermagnet_meV_per_magnetic_atom": -135}, "structure": {"cell": {"a": 7.628, "c": 8.136}, "sites": [["Mn", "2c", "1/3", "2/3", 0.25], ["Mn", "6h", 0.8823, 0.7646, 0.25], ["Al", "2a", 0, 0, 0], ["Al", "6h", 0.5349, 0.0698, 0.25], ["Al", "12k", 0.1983, 0.3966, 0.0475]], "relaxed_in": "r²SCAN", "starting_structure": "a calculated one from the Alexandria database"}, "ground_state": {"method": "r²SCAN", "program": "dft", "energy_above_hull_meV_per_atom": 12, "magnetic_order": "antiferromagnetic"}, "notes_on_the_results": {"notes": ["In the calculated order, spins are parallel out to 3.87 Å, and opposed in all of the Mn2–Mn2 pairs at 4.36 Å and in none at 4.93 Å. An element's sites are numbered as they come in the structure. The real crystal's pattern can be another.", "It isn't an altermagnet, since an inversion takes one spin's atoms to the other's, which makes the two spins' bands the same at every k-point. Of the orders that were searched, the best altermagnet lies 135 meV per Mn higher. That compares the best order of each sort on the structure and k-points of the search's rougher runs, and so leaves out what each gains by relaxing.", "The remaining notes are on the crystal's structure and ground state.", "Learned potentials relaxed some other structures of this formula and put them higher, and DFT didn't calculate them, so one may still be lower."]}}